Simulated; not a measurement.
{"formula": "CaAg2GaF8", "space_group": "P2/m", "property": "magnetic ground state among collinear orders", "method": {"name": "r²SCAN", "program": "dft", "known_error": "On insulators without a U in our tests, it told rightly whether a magnet has a net moment or is an antiferromagnet in 124 of 135, missed measured ordered moments by 0.4 μB on average, and gave an order to 9 of 22 that really have none. Its competing phases and elements may have used one too. Put on one zero, their energies agreed within 0.13 meV per atom in nine of ten, but about one magnetic run in fifty ended in another state."}, "notes": ["The moments are spins alone, and a site's is that within a sphere whose radius is about 0.4 of its atom's shortest bond.", "A label such as F1 counts that element's sites, in the structure's order."], "caution": "Some of these results are doubtful; see the notes after them.", "structure": {"cell": {"a": 4.952, "b": 6.7, "c": 5.233, "beta": 94.07}, "sites": [["Ag", "2i", 0, 0.2645, 0], ["Ca", "1g", 0.5, 0, 0.5], ["Ga", "1h", 0.5, 0.5, 0.5], ["F", "2m", 0.1347, 0, 0.2265], ["F", "2n", 0.1801, 0.5, 0.2725], ["F", "4o", 0.3631, 0.2888, 0.6954]], "relaxed_in": "r²SCAN", "starting_structure": "a calculated one from the Alexandria database"}, "values": {"magnetic_order": "ferromagnetic", "kind_of_order_is_decided_in_this_method": false, "net_moment_μB_per_formula_unit": 1.0, "magnetisation_T": 0.067, "site_moments_μB": {"Ag": 0.33, "F1": 0.11, "F2": 0.05}, "list_of_orders": [{"order": "parallel spins", "energy_meV_per_magnetic_atom": 0}, {"order": "spins opposed in none of the Ag–Ag pairs at 3.16 Å, none at 4.95 Å and all at 5.23 Å", "energy_meV_per_magnetic_atom": 0.1}, {"order": "spins opposed in none of the Ag–Ag pairs at 3.16 Å, all at 4.95 Å and none at 5.23 Å", "energy_meV_per_magnetic_atom": 0.1}, {"order": "spins opposed in none of the Ag–Ag pairs at 3.16 Å, all at 4.95 Å and all at 5.23 Å", "energy_meV_per_magnetic_atom": 0.2}, {"order": "spins opposed in all of the Ag–Ag pairs at 3.16 Å, all at 4.95 Å and all at 5.23 Å", "energy_meV_per_magnetic_atom": 0.4}]}, "ground_state": {"method": "r²SCAN", "program": "dft", "energy_above_hull_meV_per_atom": 55}, "notes_on_the_results": {"notes": ["By their coarse meshes of k-points, the list's energies can be several meV off.", "The lowest orders that were compared lie within 1 meV per magnetic atom of each other, so in this method the crystal would order only below about 10 K, if at all, unless other pairs of spins couple more strongly.", "The magnetic order is undecided, since the lowest states are too close to rank with confidence. One of them has opposed spins and no net moment, and the values are for another.", "This is the lowest state found from 18 collinear starts. The list's distances and energies, per Ag, are from rougher runs with fewer k-points, on the structure relaxed from parallel spins. With the full k-points, and relaxed only where that promised a gain, the best other state lies 0.1 meV per Ag higher. In the rougher runs, an opposed order at +0.5 meV per Ag has a gap in r²SCAN that is 0.09 eV wider than parallel spins'. The list leaves out further states, from +0.5 up.", "Without a U, the gap in r²SCAN of a compound with moments on an open d shell can be several times too narrow."]}}